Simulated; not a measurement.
{"formula": "C20H26N4O6", "space_group": "P-1", "property": "Bader charges", "method": {"name": "r²SCAN+rVV10, with Bader's analysis of the density", "program": "our DFT code", "known_error": "In our tests on over 100 crystals, our DFT code's and VASP's mean charges of an element differed by 0.01 e in the median, and by about 0.3 e at most, in perchlorates, where our DFT code's match a calculation with all the electrons."}, "notes": ["Sites are numbered by element in the order of the structure's list, and are given only where an element's atoms differ by 0.05 e or more.", "A Bader charge is not an oxidation state: in a salt it's usually smaller, and in an alloy it also counts how the atoms share the space.", "Our own script averages the atoms' charges, and gives any maximum of the density on a bond between two like atoms of a non-metal or metalloid to those atoms.", "The remaining notes are on the crystal's structure and ground state.", "In a crystal of molecules, the gap in r²SCAN+rVV10 was typically 35 to 45% narrower than by G₀W₀ in our tests."], "structure": {"cell": {"a": 4.867, "b": 9.964, "c": 10.482, "alpha": 89.85, "beta": 74.47, "gamma": 86.27}, "sites": [["C", "2i", 0.0089, 0.2576, 0.2845], ["C", "2i", 0.0721, 0.1391, 0.3455], ["C", "2i", 0.0978, 0.3781, 0.3218], ["C", "2i", 0.1598, 0.7525, 0.8155], ["C", "2i", 0.2168, 0.1411, 0.443], ["C", "2i", 0.2437, 0.3799, 0.4194], ["C", "2i", 0.302, 0.2621, 0.4811], ["C", "2i", 0.2908, 0.784, 0.2043], ["C", "2i", 0.4754, 0.329, 0.8481], ["C", "2i", 0.4856, 0.0497, 0.9463], ["H", "2i", 0.0407, 0.3817, 0.046], ["H", "2i", 0.0052, 0.0449, 0.3158], ["H", "2i", 0.0513, 0.4723, 0.2773], ["H", "2i", 0.0703, 0.8362, 0.8839], ["H", "2i", 0.0828, 0.7404, 0.2334], ["H", "2i", 0.0993, 0.9089, 0.0794], ["H", "2i", 0.2383, 0.542, 0.837], ["H", "2i", 0.3076, 0.6385, 0.953], ["H", "2i", 0.2635, 0.0478, 0.4889], ["H", "2i", 0.3117, 0.4747, 0.4465], ["H", "2i", 0.3806, 0.7725, 0.7663], ["H", "2i", 0.3297, 0.8286, 0.2925], ["H", "2i", 0.4119, 0.2658, 0.5582], ["O", "2i", 0.2623, 0.0666, 0.9119], ["O", "2i", 0.369, 0.3877, 0.7652], ["O", "2i", 0.4109, 0.357, 0.9706], ["N", "2i", 0.1656, 0.6298, 0.8949], ["N", "2i", 0.283, 0.8847, 0.1059]], "relaxed_in": "r²SCAN+rVV10", "starting_structure": "a measured one from the Crystallography Open Database"}, "values": {"mean_charges_e": {"C": 0.37, "H": 0.2, "O": -1.27, "N": -1.27}, "charges_of_unlike_sites_e": {"C1": -0.03, "C2": -0.06, "C3": -0.05, "C4": 0.31, "C5": -0.06, "C6": -0.04, "C7": -0.04, "C8": 0.35, "C9": 1.76, "C10": 1.56, "H1": 0.5, "H2": 0.04, "H3": 0.06, "H4": 0.07, "H5": 0.09, "H6": 0.53, "H7": 0.52, "H8": 0.51, "H9": 0.04, "H10": 0.07, "H11": 0.08, "H12": 0.06, "H13": 0.08, "N1": -1.2, "N2": -1.33}, "mean_basin_volumes_Å3": {"C": 9.5, "H": 5.2, "O": 17.1, "N": 13.0}}, "ground_state": {"method": "r²SCAN+rVV10", "program": "our DFT code", "energy_above_hull_meV_per_atom": 137, "magnetic_order": "none"}, "notes_on_the_results": {"notes": ["The remaining notes are on the crystal's structure and ground state.", "Its volume ends 8% smaller than in the measured structure from which it began. The calculation leaves out thermal and zero-point expansion."]}, "run_times": {"this_property": ["Our DFT code, r²SCAN+rVV10 single point with Bader charges (56 atoms, 84 k-points): 52 s on 16 vCPUs (AMD EPYC)."]}}